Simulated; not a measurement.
{"property": "adsorption energy", "adsorbate": "SiF2", "adsorbate_name": "silicon difluoride", "adsorbate_formula": "F2Si", "surface": "bare NiAl(110)", "series": ["Adsorption of SiF2 on bare silicides and aluminides, changing the compound"], "definition": "The energy of the slab with one adsorbate, less those of the relaxed clean slab and the free adsorbate, so that a negative one means binding. It has no zero-point, thermal or spin–orbit term.", "method": "Plane-wave PAW DFT, with a dipole correction and Gaussian smearing of 0.2 eV, extrapolated to none. r²SCAN+rVV10 relaxed the slabs at a cutoff of 570 eV with a shifted 2×2 mesh, and their energies are single points with a Γ-centred 3×3 mesh. rev-vdW-DF2 and vdW-DF2 each relaxed the lowest structure and its references again, with no search of its own (so a looser form may be lower in it) and with the slab scaled to its own lattice, at 510 eV (570 for vdW-DF2). The free adsorbate is in a box, at Γ with 0.01 eV of smearing. The DFT code's cutoffs are the middle of a smooth edge, and its single points have its search for lower electronic states. The slab's runs have no spin.", "slab": "The slab was cut from the bulk crystal, with 4 atomic layers. The lowest 2 are held at the bulk's places. Its cell has 32 Ni and 32 Al, and one adsorbate on one side, which is 1.08 per nm².", "search": "The learned potential PET-MAD with D3 and another learned potential proposed poses from 208 starts and 24 further moves. DFT took a few steps in 10 trials, and went on to relax 3. The search was for the whole molecule, and didn't look for its reactions, whose products may lie much lower. Starts were put in contact, so a barrier may lie between the gas and a structure here.", "known_errors": "Against 21 measured energies of atoms, CH₃, CO and NO on late transition metals, most at a higher coverage than ours, r²SCAN+rVV10 failed our check. It missed them by 0.55 eV on average (23% of their mean), always binding too strongly, and changes between like cases by 0.14 eV (38%). The other methods' errors in the energies were 20% in rev-vdW-DF2, 8% in vdW-DF2 and 8% in RPBE. For CO and NO alone r²SCAN+rVV10's error was 51%, and it put CO on another site on 4 of 5 metals where it is measured on top. None of those adsorbates had F or Si. Against the RPA on its own structures, on Cu, Ru, Mo and TiN, r²SCAN+rVV10 bound molecules more strongly by 0.42 eV on average (44%, in 38 cases), and atoms and radicals by 0.45 eV (12%, in 17). rev-vdW-DF2 did so by 21% and 13%. In 70 random cases, two searches that were at least as thorough as this one differed by over 0.05 eV in five (by up to 1.2 eV, or about 50%), and in a sixth only one of them found a minimum with the molecule whole. So a lower structure is missed in a few per cent or more. In 25 cases, 1.3 to 2 times the area moved the energy by 0.02 eV on average (1%), and 0.19 at most. On ten metallic faces two more held layers moved CO's and O's energies by 0.06 eV on average (2%), and by 0.13 at most.", "adsorption_energy_eV": {"r²SCAN+rVV10": -2.54, "rev-vdW-DF2": -2.02, "vdW-DF2": -1.17}, "agreement": "The 3 functionals agree on the sign. They span 1.37 eV, or 54% of r²SCAN+rVV10's value.", "in_r²SCAN+rVV10": {"geometry": {"about": "A bond here is a distance within 0.4 Å of the sum of two covalent radii, or 0.3 Å with H.", "binding": "Its Si is bonded to 2 Ni of the surface.", "bonds_to_the_surface": {"adsorbate Si (which had bonds to 2 F) to surface Ni": {"ang": [2.24, 2.24], "bond_index_ICOBI": [0.43, 0.43]}}, "height_of_its_lowest_Si_over_the_outermost_Al_and_Ni_ang": 1.8, "its_most_changed_bonds_free_and_adsorbed_ang": {"Si–F": [[1.599, 1.602], [1.599, 1.601]]}, "angles_free_and_adsorbed_deg": {"at its bonded Si": [[100.6], [100.1]]}, "largest_move_in_the_slab_but_for_H_ang": {"Ni": 0.15}, "shortest_distance_to_its_periodic_images_ang": 7.99}, "parts_of_the_energy_eV": {"straining_the_slab": 0.22, "straining_the_adsorbate": 0.0, "joining_the_two_in_those_shapes": -2.76}, "rVV10's_term_within_the_whole_eV": -0.22, "bader_charges_e": {"net_on_the_adsorbate's_atoms": 0.02, "at_its_closest_bonds_before_and_after": {"adsorbate Si (which had bonds to 2 F)": [1.75, 1.78], "surface Ni": [-1.81, -1.69]}}, "dipole_of_the_free_adsorbate_debye": 0.97, "work_function_clean_and_covered_eV": [4.87, 5.23], "d_band_centre_of_the_clean_site_from_the_fermi_level_eV": {"Ni": -1.65}, "vibrations": {"about": "Harmonic and unscaled. The slab is fixed but for atoms bonded to the adsorbate (unless 6.5 or more times as heavy as their partner), so some modes are partly the slab's. The zero-point change is with all of it fixed. The adsorbed list has only modes with over 12% of their kinetic energy on the adsorbate. Modes against the surface are rough, and those under 100 cm⁻¹ aren't listed.", "free_per_cm": [864, 845, 340], "adsorbed_per_cm": [865, 843, 397, 263, 249, 224, 198, 156, 151, 131], "change_of_zero_point_energy_on_adsorption_eV": 0.06}, "other_relaxed_structures": [{"binding": "Its Si is bonded to 1 Ni of the surface.", "closest_bonds": ["adsorbate Si (which had bonds to 2 F) to surface Ni, 2.07 Å"], "energy_from_the_same_zero_eV": -2.05}], "structure": {"about": "In Å, from the slab's nearest atom, with z along the outward normal.", "cell_ang": [[11.43, 0.0, 0.0], [-5.715, 8.082, 0.0], [0.0, 0.0, 23.0]], "adsorbate": ["Si -1.34 0.00 1.79", "F -1.32 1.23 2.82", "F -1.36 -1.23 2.82"], "nearest_atoms_of_the_slab": ["Ni 0.00 0.00 0.00", "Ni -2.68 0.00 0.00", "Al -1.34 -2.13 0.01", "Al -1.34 2.14 0.01", "Al -1.34 0.00 -2.04", "Al 1.50 -2.01 0.10", "Al -4.18 2.01 0.10", "Al -4.18 -2.01 0.09", "Al 1.50 2.01 0.09", "Ni -2.80 -4.07 -0.13"]}}, "as_the_other_functionals_relaxed_it": {"rev-vdW-DF2": {"lattice_longer_by_percent": 0.8, "bond_from_its_Si_to_Ni_ang": 2.25}, "vdW-DF2": {"lattice_longer_by_percent": 2.8, "bond_from_its_Si_to_Ni_ang": 2.29}}, "orbital_levels_from_the_vacuum_eV": {"about": "An empty level within 1.2 eV of the vacuum is left out.", "r²SCAN+rVV10": {"free_adsorbate": {"highest_filled": -7.35, "lowest_empty": -2.88}}}, "runs_below": "They are those on the slab with its adsorbate, and any that ran out of memory. The references' had like inputs, and are left out with their warnings. The first steps were stopped after six on purpose, which the DFT code can call a failure.", "run_times": ["relaxations with a learned potential, and not DFT (67 atoms): 15 s on one shared H100.", "search for poses with the learned potential PET-MAD-S 1.6.0 and D3 (67 atoms): 387 s on 16 vCPUs (Intel Xeon).", "r²SCAN+rVV10 first steps from several poses in the DFT code, 3 runs (67 atoms): 278 to 417 s each on 8 vCPUs (AMD EPYC, Intel Xeon).", "r²SCAN+rVV10 relaxation (67 atoms): 276 s on 8 vCPUs (Intel Xeon).", "r²SCAN+rVV10 forces at displaced structures, for vibrations, in the DFT code (67 atoms): 1,440 s on 8 vCPUs (AMD EPYC).", "r²SCAN+rVV10 single point, 2 runs (67 atoms): 231 to 821 s each on 8 vCPUs (AMD EPYC, Intel Xeon).", "rev-vdW-DF2 relaxation (67 atoms): 38 s on 8 vCPUs (Intel Xeon).", "rev-vdW-DF2 single point (67 atoms): 77 s on 8 vCPUs (AMD EPYC).", "vdW-DF2 relaxation (67 atoms): 125 s on 8 vCPUs (AMD EPYC).", "vdW-DF2 single point (67 atoms): 50 s on 8 vCPUs (AMD EPYC)."]}